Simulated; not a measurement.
{"formula": "ZnFeGeO4", "space_group": "P4_122", "property": "band gap", "method": {"name": "HSE06, without phonons or spin–orbit coupling", "program": "dft", "known_error": "In our tests on 44 magnetic insulators of 3d metals, HSE06 missed the measured gap, mostly an edge of absorption, by 0.7 eV on average, and was usually too wide."}, "notes": ["Whether the gap is direct is judged in the zone of the magnetic cell, which is twice as large as the crystal's primitive cell and folds its bands.", "The remaining notes are on the crystal's structure and ground state.", "r²SCAN+U can choose the wrong magnetic order, or give one to a crystal that really has none."], "values": {"band_gap_eV": 1.7, "gap_type": "direct", "least_direct_gap_eV": 1.7, "sizes_of_the_largest_moments_within_atomic_spheres_μB": {"Fe": 3.46}}, "structure": {"cell": {"a": 6.018, "c": 8.158}, "sites": [["Zn", "4c", 0.2525, 0.2525, 0.375], ["Fe", "4a", 0, 0.2458, 0], ["Ge", "4b", 0.5, 0.2487, 0], ["O", "8d", 0.0327, 0.2754, 0.7446], ["O", "8d", 0.2737, 0.4793, 0.9826]], "relaxed_in": "r²SCAN+U (U = 2.5 eV on Fe)", "starting_structure": "a calculated one from the Open Quantum Materials Database"}, "ground_state": {"method": "r²SCAN+U", "program": "dft", "energy_above_hull_meV_per_atom": 6, "band_gap_eV": 1.16, "magnetic_order": "antiferromagnetic"}, "run_times": {"this_property": ["HSE06 single point with band energies (56 atoms, 8 k-points, bands at 2 k-points, spin-polarised): 86 s on 32 vCPUs (AMD EPYC)."]}}